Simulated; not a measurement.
{"formula": "PbCo3(P2O7)2", "space_group": "P2_1/c", "property": "effective masses", "method": {"name": "r²SCAN+U without spin–orbit coupling or phonons, as the bare bands' conductivity masses, averaged over each edge's carriers at 300 K", "program": "The DFT code and BoltzTraP2 26.3.1"}, "notes": ["A carrier's mass is the harmonic mean over directions.", "The distance to the next band is the least at one k-point, among the states within 0.1 eV of the edge.", "The moments are held in their order, which a real crystal may have lost at 300 K. Another order, even of nearly the same energy, can halve or double a heavy mass.", "Values are capped at 50 mₑ. A heavier mass is only rough, and the interpolation's noise can make it far too light.", "These masses can depend strongly on the U, and with the same U two codes differed by a quarter in one of our tests. Real carriers in such a crystal may hop as small polarons, which are left out.", "Coordinates of k are in the reciprocal axes of the conventional cell.", "The remaining notes are on the crystal's structure and ground state.", "In our tests on oxides, the gap in r²SCAN with a U missed measured ones by 0.5 eV on average, and was about as often too wide as too narrow.", "r²SCAN+U can choose the wrong magnetic order, or give one to a crystal that really has none."], "caution": "Some of these results are doubtful; see the notes after them.", "structure": {"cell": {"a": 7.501, "b": 7.766, "c": 9.556, "beta": 112.15}, "sites": [["Pb", "2a", 0, 0, 0], ["Co", "2b", 0.5, 0, 0], ["Co", "4e", 0.3146, 0.1252, 0.4728], ["P", "4e", 0.1048, 0.0562, 0.7014], ["P", "4e", 0.3898, 0.7035, 0.1948], ["O", "4e", 0.0974, 0.5177, 0.8072], ["O", "4e", 0.1241, 0.1748, 0.5825], ["O", "4e", 0.1842, 0.6298, 0.1799], ["O", "4e", 0.2313, 0.1172, 0.8625], ["O", "4e", 0.3469, 0.6246, 0.6137], ["O", "4e", 0.4734, 0.5775, 0.1137], ["O", "4e", 0.4989, 0.2104, 0.1349]], "relaxed_in": "r²SCAN+U (U = 2.3 eV on Co)", "starting_structure": "a calculated one from the Materials Project"}, "values": {"electron_mass_mₑ": "over 50", "electron_masses_by_direction_mₑ": {"along b": "over 50", "at 2° from a": "over 50", "at 2° from the normal to the ab plane": "over 50"}, "electron_density_of_states_mass_mₑ": 26, "effective_density_of_conduction_states_at_300_K_per_cm3": 3.3e+21, "conduction_bottom_at": "zone-boundary point k = (0.5, 0, 0)", "distance_to_the_next_conduction_band_of_its_spin_eV": 0.0, "hole_mass_mₑ": 20, "hole_masses_by_direction_mₑ": {"along b": 8.7, "at 4° from c": 36, "at 4° from the normal to the bc plane": "over 50"}, "hole_density_of_states_mass_mₑ": 12, "effective_density_of_valence_states_at_300_K_per_cm3": 1e+21, "valence_top_at": "Γ", "distance_to_the_next_valence_band_of_its_spin_eV": 0.03}, "ground_state": {"method": "r²SCAN+U", "program": "dft", "energy_above_hull_meV_per_atom": 0, "magnetic_order": "antiferromagnetic"}, "notes_on_the_results": {"notes": ["The conduction band comes within 0.02 eV of its bottom at Γ too.", "Electrons, whose edge lies at the zone-boundary point k = (0.5, 0, 0): 54 mₑ along b, 340 at 2° from a and 1100 at 2° from the normal to the ab plane, with a harmonic mean of 130. Their band comes within 0.02 eV of that edge at Γ, where the gap counts as direct. Their density-of-states mass, with all bands and valleys, is 25.9 mₑ. At the edge's own wavevector, the next band of its spin lies 0.06 eV higher. Among the states within 0.1 eV of the edge, that vertical distance falls to zero.", "Holes, whose edge lies at Γ: 8.65 mₑ along b, 36.1 at 4° from c and 150 at 4° from the normal to the bc plane, with a harmonic mean of 20.0. Their density-of-states mass, with all bands and valleys, is 12.0 mₑ. At the edge's own wavevector, the next band of its spin lies 0.20 eV lower. Among the states within 0.1 eV of the edge, that vertical distance falls to about 0.03 eV.", "HSE06 puts the conduction bottom at zone-boundary point k = (0.5, 0, −0.5), so the electrons' masses may differ from these.", "HSE06 puts the valence top at zone-boundary point k = (0.5, 0, −0.5), so the holes' masses may differ from these."], "on_the_method": {"known_error": "We have no test on magnets or on bands as narrow as its electrons' and holes', whose masses depend strongly on the functional and the U, and whose real carriers often hop as small polarons."}}, "run_times": {"this_property": ["r²SCAN+U single point with band energies, 6 runs (44 atoms, 80 k-points, spin-polarised): from 85 s (bands at 61 k-points) to 2.9 min (bands at 160 k-points) on 16 vCPUs (AMD EPYC), summing to 15 min.", "BoltzTraP2, band interpolation and Boltzmann transport (44 atoms, 18 bands, 246 irreducible k-points): 6 s on 4 vCPUs (Intel Xeon).", "Together these used 4.0 vCPU-hours."]}}